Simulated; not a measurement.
{"conductor": "Ru (hcp)", "boundary": "(10-12)[1-210] symmetric tilt boundary", "disorientation_deg": 85, "guest": "C", "series": ["The resistance that guests add to the (10-12)[1-210] symmetric tilt boundary of Ru (hcp)", "The resistance that C adds to conductors' grain boundaries"], "method": "Landauer transmission at zero bias between two semi-infinite perfect crystals, from plane-wave PAW DFT in our DFT code, in r²SCAN, PBEsol and LAK (the meta-GGA of Lebeda, Aschebrock and Kümmel), all on one structure. The junction's potential comes from a slab of 63 atoms, with about 15 Å or more of each crystal, k-points that span 38 Å or more, a Gaussian smearing of 0.1 eV and no search for lower electronic states. Each crystal's potential comes from a bulk run of its own. The plane waves fade out smoothly around 450 eV in r²SCAN, 390 eV in PBEsol and 570 eV in LAK. The conductance per area, G, is averaged over the electrons' energies at 300 K, with the atoms at rest, and is summed over 982 inequivalent k-points in r²SCAN, which the program refined. With G₁ and G₂ the perfect crystals' ballistic conductances, the specific resistance is 1/G − (1/G₁ + 1/G₂)/2, a formula that takes the arriving electrons' directions to be randomised. 1 fΩ m² is 10⁻¹⁵ Ω m². Those sizes and methods are of the cell with 5.84 guests per nm². The clean boundary has the same cutoffs, in its own repeat.", "structure_found_by": "The clean boundary is flat, ordered and at 0 K. 2,447 trials on interatomic potentials, ranked by the learned potential PET-MAD, proposed its forms. r²SCAN relaxed the best in a periodic bicrystal, whose boundaries are about 13 Å apart, and this is the lowest that ended soundly, or the simplest that ties with it. It was then set between two perfect crystals at r²SCAN's lattice, which were held at the offset of that bicrystal's grains, and r²SCAN relaxed the 19 Å between them again, in a slab with about 7 Å or more of each. At 1.46 guests per nm², a learned potential proposed the guest's sites, r²SCAN relaxed 18 of them, and the lowest sound one was taken. Each denser cell starts from that site in a smaller repeat, with no new search, so it needn't be the lowest form at its coverage, and whether it would form wasn't calculated. Every cell was relaxed as a bicrystal with guests at one of its two boundaries, whose grains could part and slide, and then between perfect crystals as the clean one was. The guests are an ordered array, and not a random one. The dilute guest had no moment over 0.1 μB, so no cell has spin.", "tests": "On 15 ordered grain boundaries in 11 conductors, 25 Å of each crystal in the slab changed the resistance by at most 0.5%. Relaxing a region about 10 Å thicker around each of those boundaries changed its resistance by at most 2%. As a second code, SIESTA with TBtrans repeated 200 of our smaller ordered boundaries in PBEsol, on the same structures and by the same formula. Of those, 95 had a guest, and 183 were drawn at random. It gave no result on 2 more. Our DFT code's whole resistance differed from SIESTA's by a median 1.3%, and by at most 20%. In seven null tests, in which the guest was the host's own atom in a shaken supercell, the resistance came within 1.5% of the clean boundary's, and our margin for a real change is twice that. Without the refined run, what the guests add in the main method moved by a median 0.2% of the clean boundary's resistance, and by at most 3%, in 51 cells of 19 cases. A null test at copper's coherent twin was then 3.6% off, so without that run the margin is 7% at a boundary that reflects under a tenth.", "lab_check": "We found no usable measurement of what a known amount of an impurity adds to a boundary's resistance. On elemental metals' clean boundaries this method missed its lab check, as in earlier studies, since real polycrystals resisted up to several times as much.", "the_dilute_site": {"about": "In r²SCAN, PBEsol and RPBE, on r²SCAN's structures, scaled to each method's lattice, at a fixed length and at 0 K. A negative energy favours the boundary over the guest's lowest site in the bulk. In 20 tests, twice the area moved such an energy by about 0.04 eV on average (3 to 6% of the mean size), and by 0.2 eV at most. The lab check above isn't of these energies.", "sort": "an added atom", "distance_from_the_boundary's_plane_A": 1.23, "segregation_energy_eV": {"r²SCAN": -0.82, "PBEsol": -0.83, "RPBE": -0.7}}, "by_coverage": [{"guests_per_nm2": 1.46, "guests'_spacing_along_their_rows_and_between_those_A": [8.3, 8.2], "doubts": ["Some of these results are doubtful; see the notes after them."], "results": {"r²SCAN": {"specific_resistance_fOhm_m2": 0.521, "conductance_per_fOhm_m2": 0.9134, "perfect_crystal's_ballistic_conductance_per_fOhm_m2": 1.74, "percent_of_channels_reflected": 47.6, "program's_estimate_of_the_k_sum's_error_in_the_conductance_percent": 0.9}, "PBEsol": {"specific_resistance_fOhm_m2": 0.521, "conductance_per_fOhm_m2": 0.9112, "perfect_crystal's_ballistic_conductance_per_fOhm_m2": 1.73, "percent_of_channels_reflected": 47.4, "program's_estimate_of_the_k_sum's_error_in_the_conductance_percent": 0.9}, "LAK": {"specific_resistance_fOhm_m2": 0.526, "conductance_per_fOhm_m2": 0.9107, "perfect_crystal's_ballistic_conductance_per_fOhm_m2": 1.75, "percent_of_channels_reflected": 47.9, "program's_estimate_of_the_k_sum's_error_in_the_conductance_percent": 0.9}}, "clean_boundary's_specific_resistance_fOhm_m2": {"r²SCAN": 0.544, "PBEsol": 0.544, "LAK": 0.55}, "added_resistance_fOhm_m2": {"r²SCAN": -0.023, "PBEsol": -0.024, "LAK": -0.024}, "added_as_percent_of_the_clean": {"r²SCAN": -4, "PBEsol": -4, "LAK": -4}, "agreement": "All 3 methods with a value have it lower the resistance, by 4%.", "in_r²SCAN": {"guest's_neighbours_within_1.25_times_its_shortest_bonds_A": {"Ru": [1.99, 2.0, 2.01, 2.01, 2.22, 2.22]}, "widening_over_the_clean_boundary_A": 0.07, "grains'_slide_from_the_start_A": 0.02, "largest_change_in_a_distance_under_3.5_A_from_the_start_A": 0.02, "guest's_Bader_charge_e": -0.86}, "notes_on_the_results": {"doubts": ["In r²SCAN and PBEsol and LAK this cell or the clean one lacks the second, refined self-consistent run, so their difference is less sure.", "In the transmission's longer slab r²SCAN leaves a force of 0.13 eV/Å on a relaxed atom."]}}, {"guests_per_nm2": 2.92, "guests'_spacing_along_their_rows_and_between_those_A": [5.4, 6.3], "doubts": ["Some of these results are doubtful; see the notes after them."], "results": {"r²SCAN": {"specific_resistance_fOhm_m2": 0.545, "conductance_per_fOhm_m2": 0.8926, "perfect_crystal's_ballistic_conductance_per_fOhm_m2": 1.74, "percent_of_channels_reflected": 48.6, "program's_estimate_of_the_k_sum's_error_in_the_conductance_percent": 0.9}, "PBEsol": {"specific_resistance_fOhm_m2": 0.545, "conductance_per_fOhm_m2": 0.8901, "perfect_crystal's_ballistic_conductance_per_fOhm_m2": 1.73, "percent_of_channels_reflected": 48.5, "program's_estimate_of_the_k_sum's_error_in_the_conductance_percent": 0.9}, "LAK": {"specific_resistance_fOhm_m2": 0.549, "conductance_per_fOhm_m2": 0.8914, "perfect_crystal's_ballistic_conductance_per_fOhm_m2": 1.74, "percent_of_channels_reflected": 48.9, "program's_estimate_of_the_k_sum's_error_in_the_conductance_percent": 0.8}}, "clean_boundary's_specific_resistance_fOhm_m2": {"r²SCAN": 0.544, "PBEsol": 0.544, "LAK": 0.55}, "added_resistance_fOhm_m2": {"r²SCAN": 0.001, "PBEsol": 0.001, "LAK": -0.002}, "added_as_percent_of_the_clean": {"r²SCAN": 0, "PBEsol": 0, "LAK": 0}, "agreement": "The change is within our margin of 3% in every method.", "in_r²SCAN": {"guest's_neighbours_within_1.25_times_its_shortest_bonds_A": {"Ru": [1.99, 2.0, 2.03, 2.03, 2.23, 2.23]}, "widening_over_the_clean_boundary_A": 0.14, "grains'_slide_from_the_start_A": 0.11, "largest_change_in_a_distance_under_3.5_A_from_the_start_A": 0.26, "guest's_Bader_charge_e": -0.85}, "notes_on_the_results": {"doubts": ["In r²SCAN and PBEsol and LAK this cell or the clean one lacks the second, refined self-consistent run, so their difference is less sure.", "In the transmission's longer slab r²SCAN leaves a force of 0.13 eV/Å on a relaxed atom."]}}, {"guests_per_nm2": 5.84, "guests'_spacing_along_their_rows_and_between_those_A": [2.7, 6.3], "doubts": ["Some of these results are doubtful; see the notes after them."], "results": {"r²SCAN": {"specific_resistance_fOhm_m2": 0.607, "conductance_per_fOhm_m2": 0.8466, "perfect_crystal's_ballistic_conductance_per_fOhm_m2": 1.74, "percent_of_channels_reflected": 51.4, "program's_estimate_of_the_k_sum's_error_in_the_conductance_percent": 0.8}, "PBEsol": {"specific_resistance_fOhm_m2": 0.606, "conductance_per_fOhm_m2": 0.8454, "perfect_crystal's_ballistic_conductance_per_fOhm_m2": 1.73, "percent_of_channels_reflected": 51.2, "program's_estimate_of_the_k_sum's_error_in_the_conductance_percent": 0.8}, "LAK": {"specific_resistance_fOhm_m2": 0.612, "conductance_per_fOhm_m2": 0.8438, "perfect_crystal's_ballistic_conductance_per_fOhm_m2": 1.75, "percent_of_channels_reflected": 51.7, "program's_estimate_of_the_k_sum's_error_in_the_conductance_percent": 0.8}}, "clean_boundary's_specific_resistance_fOhm_m2": {"r²SCAN": 0.544, "PBEsol": 0.544, "LAK": 0.55}, "added_resistance_fOhm_m2": {"r²SCAN": 0.063, "PBEsol": 0.062, "LAK": 0.062}, "added_as_percent_of_the_clean": {"r²SCAN": 11, "PBEsol": 11, "LAK": 11}, "agreement": "All 3 methods with a value have it raise the resistance, by 11%.", "in_r²SCAN": {"guest's_neighbours_within_1.25_times_its_shortest_bonds_A": {"Ru": [1.99, 2.02, 2.05, 2.05, 2.4, 2.4]}, "widening_over_the_clean_boundary_A": 0.3, "grains'_slide_from_the_start_A": 0.24, "largest_change_in_a_distance_under_3.5_A_from_the_start_A": 0.23, "guest's_Bader_charge_e": -0.75}, "notes_on_the_results": {"doubts": ["In r²SCAN and PBEsol and LAK this cell or the clean one lacks the second, refined self-consistent run, so their difference is less sure.", "In the transmission's longer slab r²SCAN leaves a force of 0.12 eV/Å on a relaxed atom."]}}], "the_boundary": {"about": "In r²SCAN, for the clean boundary in the periodic bicrystal. A bond joins atoms within 3.24 Å. An atom is disturbed if its neighbours lie, as a root mean square, over a tenth of the shortest bond from their places in either grain.", "lattice_constants_A": [2.704, 2.704, 4.262], "energy_J_m2": 0.97, "excess_volume_A3_per_A2": 0.09, "repeat's_area_A2": 17.1, "the_boundary's_plane_is": "a mirror", "disturbed_atoms_per_nm2": 11.7, "net_bonds_missing_per_nm2": 0.0, "shortest_distances_A": {"bicrystal": {"Ru–Ru": 2.53}, "bulk": {"Ru–Ru": 2.64}}}, "structure_at_5.84_guests_per_nm2": {"guest's_place_among_the_atoms_between_counted_from_0": 11, "repeat_in_the_plane_A": [[2.7041, 0.0, 0.0], [0.0, 6.3328, 0.0]], "lower_crystal": {"fills_the_heights_below_A": 3.187, "vectors_A": [[-2.7041, 0.0, 0.0], [0.0, -6.3328, 0.0], [1.352, 1.732, 1.5762]], "atoms_A": [["Ru", -1.352, 2.727, 4.5], ["Ru", 0.0, 1.87, 6.602]]}, "atoms_between_A": [["Ru", 0.0, 4.738, 3.45], ["Ru", 1.352, 2.733, 4.503], ["Ru", 1.352, 0.149, 5.019], ["Ru", 0.0, 4.458, 6.068], ["Ru", 0.0, 1.857, 6.606], ["Ru", 1.352, 6.189, 7.665], ["Ru", 1.352, 3.604, 8.157], ["Ru", 0.0, 1.601, 9.264], ["Ru", -0.001, 5.383, 9.752], ["Ru", 1.352, 3.332, 10.718], ["Ru", 1.353, 0.74, 11.5], ["C", 1.354, 5.06, 11.707], ["Ru", 0.0, 2.658, 12.844], ["Ru", 0.001, 5.295, 13.225], ["Ru", 1.353, 0.991, 14.311], ["Ru", 1.353, 3.601, 14.882], ["Ru", 0.001, 5.587, 15.915], ["Ru", 0.001, 1.837, 16.435], ["Ru", 1.352, 3.85, 17.485], ["Ru", 1.352, 0.111, 18.015], ["Ru", 0.0, 2.11, 19.056], ["Ru", 0.0, 4.703, 19.588], ["Ru", 1.352, 0.396, 20.652], ["Ru", 1.352, 2.978, 21.161], ["Ru", 0.0, 4.984, 22.211]], "upper_crystal": {"fills_the_heights_above_A": 22.477, "vectors_A": [[2.7041, 0.0, 0.0], [0.0, 6.3328, 0.0], [-1.352, -1.732, 1.5762]], "atoms_A": [["Ru", -0.001, 2.114, 19.062], ["Ru", -1.353, 2.971, 21.164]]}}, "run_times": ["r²SCAN relaxation between two leads, in our DFT code, 2 runs (42 to 43 atoms): 48 to 187 s each on 16 vCPUs (AMD EPYC).", "r²SCAN relaxation of a bicrystal and its third vector, in our DFT code, 2 runs (128 to 129 atoms): 11 to 13 s each on one H200.", "r²SCAN relaxation between two leads, in our DFT code, 2 runs (85 to 169 atoms): 16 to 33 s each on one H200.", "r²SCAN transmission in our DFT code, 2 runs (125 to 249 atoms): 3,293 to 9,543 s each on 32 vCPUs (AMD EPYC 9755, Intel Xeon).", "PBEsol transmission in our DFT code, 2 runs (125 to 249 atoms): 3,899 to 6,184 s each on 32 vCPUs (AMD EPYC, Intel Xeon).", "LAK transmission in our DFT code (249 atoms): 314 s on one H200.", "r²SCAN transmission in our DFT code, 2 runs (62 to 63 atoms): 333 to 891 s each on 16 vCPUs (AMD EPYC).", "PBEsol transmission in our DFT code, 2 runs (62 to 63 atoms): 376 to 637 s each on 16 vCPUs (AMD EPYC).", "LAK transmission in our DFT code, 2 runs (62 to 63 atoms): 379 to 795 s each on 16 vCPUs (AMD EPYC).", "r²SCAN relaxation of a bicrystal and its third vector, in our DFT code, 4 runs (32 to 65 atoms): 30 to 81 s each on 16 vCPUs (AMD EPYC).", "LAK transmission in our DFT code (125 atoms): 2,886 s on 32 vCPUs (Intel Xeon)."]}